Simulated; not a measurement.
{"step": "SiH3SiHSiH3* → SiH3SiH* + SiH3*", "face": "TaSi₂(10-12)", "about": "Part of a network of reactions for the thermal atomic layer deposition of TaSi2 on itself. The slab was cut from the crystal at rev-vdW-DF2's lattice (a = 4.800, c = 6.586 Å), and is 7.6 Å thick, with its lowest 52% of atoms held and Si outermost. In rev-vdW-DF2 it had the lowest surface energy of 24 endings of 6 low-index faces that aren't polar, each in its smallest cell, at chemical potentials midway between those of the film's equilibria with its two neighbouring solids. In rev-vdW-DF2's tests of this slab with Cl, CO and an adatom, a finer k-mesh than the energies' moved an energy of adsorption by up to 0.009 eV (0.6%), a wider cell (where the site was the same) by 0.01 eV (0.7%), and more held layers by 0.06 eV (3.8%), where the percentages are of those energies' mean size.", "method": "Plane-wave PAW DFT in our DFT code. rev-vdW-DF2 made the structures and vibrations, from starts that learned potentials proposed, and r²SCAN+rVV10, optB88-vdW and RPBE are single points on those structures. optB88-vdW is close kin to rev-vdW-DF2, so their agreement shows little, and RPBE has no dispersion, so it binds large fragments too weakly. A star marks what is adsorbed. Each fragment is alone in its cell on a clean face, where a film that grows is crowded and rough. Energies are electronic, with no zero-point energy unless they say so. The slab is Ta27Si60, with its lowest 45 atoms held, in a cell of 1.53 nm² by 25 Å, with a dipole correction. Its k-mesh is 2×2 shifted for structures and 3×3 shifted for energies, which are extrapolated from a Gaussian smearing of 0.2 eV. Each energy had a search for lower electronic states. rev-vdW-DF2's also tested for a magnet, and the other methods have spin only where it found one. Wavenumbers are with the slab held still, so by the reduced mass the stretch of a bond to one of its atoms is too low, by up to about half where that atom is much the lighter. Reactants and products are each at their lowest found, and apart, from runs that aren't among those timed here. Atoms count as bonded within 1.22 times the sum of their covalent radii plus 0.1 Å, and hollows of different stacking aren't told apart.", "search": "The learned potential PET-MAD began 18 scans and 40 guesses with the bonds half made, and refined the lowest, which it also tried at 24 other places. Another learned potential climbed from 32 copies of the lowest tops. DFT tried 2 of the lowest paths, and a lower one may exist. Moves between sites and conformers are taken to be faster than the step. One calculator jumped between all these structures, which is the likely cause of any warning on its trajectory's energy.", "known_errors": ["Against 15 barriers of small molecules on Ru, Rh, Ir and NiAl, derived from measurements (three are those of functionals that match molecular beams, one of them RPBE), the mean absolute error was 0.41 eV (46% of the mean size) in rev-vdW-DF2, 0.50 (55%) in r²SCAN+rVV10, 0.35 (39%) in optB88-vdW and 0.16 (18%) in RPBE. On average rev-vdW-DF2 put the 7 from the gas 0.56 eV (77%) too low, the 5 splittings on the surface 0.29 eV (31%) too low and the 3 recombinations 0.28 eV (22%) too high. In rev-vdW-DF2, 29 differences between them of over 0.2 eV (0.87 on average) were 58% off, and 86% had the right sign. So rev-vdW-DF2 missed our pass mark (0.2 eV and 25%, with differences under 50% off and 85% right in sign). RPBE met it. Trends between faces are barely tested. No measured case had a halogen, a precursor or a large ligand, or was on Mo or a silicide.", "A random 162 steps were searched again on PET-MAD alone, about three times as hard and from another seed. In rev-vdW-DF2 its top was over 0.1 eV lower (about 14% of a typical barrier) in 24, and that much higher in 11. Only 10 of the lower ones were converged saddles that lead to the products, and those were at most 0.5 eV lower.", "As a test of the program alone, VASP made r²SCAN+rVV10 single points on the same structures for 1099 steps of smaller fragments without spin. Its barriers differed from our DFT code's by a mean 0.004 eV (0.6% of their mean size), and by at most 0.03."], "outcome": "The top is a saddle that was converged on DFT's forces, with a negative curvature along its mode. DFT relaxations from its two sides gave the structures before and after it. Those could stop at 0.05 eV/Å, so either may be a shelf and no true minimum. The saddle's mode hardly changes the reacting Si–Si distance, so it's mainly another motion, such as a turn, a slide or an approach to the slab.", "top_above_the_reactants_eV": {"rev-vdW-DF2": 0.31, "r²SCAN+rVV10": 0.27, "optB88-vdW": 0.4, "RPBE": 0.23, "range": "0.17 eV, 56% of their mean size (0.13 eV without RPBE)"}, "reaction_energy_eV": {"rev-vdW-DF2": -0.79, "r²SCAN+rVV10": -0.97, "optB88-vdW": -0.58, "RPBE": -0.67, "range": "0.39 eV, 52% of their mean size (0.39 eV without RPBE)", "signs": "agree"}, "rates": {"about": "By transition-state theory, at kT/h over the highest in free energy of the top and the two sides, with no tunnelling, diffusion or count of equivalent paths. Where two fragments meet, a constant is per site, and is to be multiplied by both coverages. The adsorbate's atoms vibrate harmonically on a rigid slab, with imaginary modes and those under 50 cm⁻¹ raised to that, which understates the entropy of what is loosely bound.", "°C": [200, 300, 400], "forward": {"rev-vdW-DF2_zero_point_change_to_the_top_eV": -0.06, "rev-vdW-DF2_prefactor_over_the_top_at_300_°C_per_s": "3.3e+12", "log10_rate_constant_per_s": {"rev-vdW-DF2": [9.8, 10.3, 10.6], "r²SCAN+rVV10": [10.2, 10.6, 10.9], "optB88-vdW": [8.9, 9.6, 10.0], "RPBE": [10.7, 11.0, 11.2], "range": [1.8, 1.4, 1.2], "range_without_RPBE": [1.3, 1.0, 0.9]}}, "backward": {"rev-vdW-DF2_zero_point_change_to_the_top_eV": -0.01, "rev-vdW-DF2_prefactor_over_the_top_at_300_°C_per_s": "5.1e+13", "log10_rate_constant_per_s": {"rev-vdW-DF2": [2.1, 4.2, 5.6], "r²SCAN+rVV10": [0.5, 2.8, 4.5], "optB88-vdW": [3.4, 5.2, 6.5], "RPBE": [4.2, 5.9, 7.1], "range": [3.7, 3.1, 2.6], "range_without_RPBE": [2.9, 2.4, 2.0]}}}, "in_rev-vdW-DF2": {"apart": {"SiH3SiHSiH3*": "Si to 1 Si and 2 Ta; H to 1 Ta; Si to 1 Si and 1 Ta", "SiH3*": "Si to 1 Si and 1 Ta; H to 1 Ta", "SiH3SiH*": "Si to 2 Si and 1 Ta; Si to 2 Si and 2 Ta; H to 1 Ta (×2)"}, "along_the_path": {"before": {"eV_against_the_top_on_the_structures_mesh": -0.04, "parting_Si5–Si7_Å": 2.38, "bonded": "Si to 1 Si; Si to 1 Si and 2 Ta; H to 1 Ta (×2)"}, "top": {"eV_against_the_top_on_the_structures_mesh": 0.0, "parting_Si5–Si7_Å": 2.44, "bonded": "Si to 1 Si and 1 Ta; Si to 2 Ta; H to 1 Ta (×2)"}, "after": {"eV_against_the_top_on_the_structures_mesh": -0.22, "parting_Si5–Si7_Å": 3.4, "bonded": "Si to 1 Si and 1 Ta; Si to 2 Si and 2 Ta; H to 1 Si and 1 Ta; H to 1 Ta"}}, "at_the_top": {"bonds_to_the_slab_Å": {"Si5–Si(s)": [2.38], "Si5–Ta(s)": [3.15], "Si7–Ta(s)": [2.67, 2.72], "H8–Ta(s)": [1.87], "H9–Ta(s)": [1.89]}, "own_bonds_Å": {"Si1–H2": 1.49, "Si1–H3": 1.49, "Si1–H4": 1.5, "Si1–Si5": 2.36, "Si5–H6": 1.52, "Si5–Si7": 2.44, "Si7–H8": 1.79, "Si7–H9": 1.75, "Si7–H10": 1.5}, "bader_charge_e": -0.57, "bader_charges_e": {"Si1": 2.05, "Si5": 0.41, "Si7": 1.14}, "work_function_eV": {"clean": 4.94, "with_it": 4.67}, "d_band_centre_of_the_bonded_atoms_when_clean_eV": 0.61, "largest_move_of_a_slab_atom_Å": 0.19, "wavenumbers_cm-1": "26 51 89 114 151 161 202 257 326 379 439 473 474 502 527 622 649 655 827 883 885 903 952 1496 1539 2005 2080 2123 2145 2159", "structure_Å": "Si1 0.00 0.00 2.83; H2 1.19 -0.90 2.74; H3 -1.22 -0.75 2.41; H4 -0.17 0.48 4.24; Si5 0.41 1.93 1.53; H6 -0.26 3.03 2.34; Si7 2.71 2.63 1.15; H8 4.17 1.58 1.18; H9 2.47 4.31 0.75; H10 3.23 3.08 2.49; Ta(s) -0.43 0.62 -1.21; Si(s) 0.32 3.13 -0.53; Ta(s) 2.82 4.15 -1.09; Ta(s) 4.15 1.31 -0.67"}}, "notes": ["Past the top further bonds part, to give SiH3SiH* + SiH2* + H*, so the path doesn't end at the equation's products, and any backward rate follows only from detailed balance."], "doubts": ["Some of these results are doubtful; see the notes after them."], "notes_on_the_results": {"doubts": ["On a rigid slab the saddle has no imaginary mode, so its lowest one is left out of the rates."]}, "run_times": ["a search for a fragment's poses with the learned potential PET-MAD (97 atoms): 691 s on 16 vCPUs (AMD EPYC).", "a search for a step's saddles with the learned potential PET-MAD (97 atoms): 1,809 s on 16 vCPUs (AMD EPYC).", "rev-vdW-DF2 search for a saddle and its ends in our DFT code, with the learned potential PET-MAD choosing the steps, 2 runs (97 atoms): 729 to 1,700 s each on 16 vCPUs (AMD EPYC).", "rev-vdW-DF2 relaxation of a slab in our DFT code (87 atoms): 36 s on 16 vCPUs (AMD EPYC).", "rev-vdW-DF2 single point on a slab in our DFT code, with a search for lower electronic states, 3 runs (87 to 97 atoms): 24 to 404 s each on 16 vCPUs (AMD EPYC).", "r²SCAN+rVV10 single point on a slab in our DFT code, with a search for lower electronic states, 2 runs (87 to 97 atoms): 135 to 399 s each on 16 vCPUs (AMD EPYC).", "optB88-vdW single point on a slab in our DFT code, with a search for lower electronic states, 2 runs (87 to 97 atoms): 43 to 82 s each on 16 vCPUs (AMD EPYC).", "RPBE single point on a slab in our DFT code, with a search for lower electronic states, 2 runs (87 to 97 atoms): 48 to 62 s each on 16 vCPUs (AMD EPYC).", "searches for saddles and their ends with a learned potential, and not DFT (97 atoms): 28 s on one shared H100.", "rev-vdW-DF2 force constants of an adsorbate by finite differences in our DFT code, 2 runs (97 atoms): 631 to 682 s each on 16 vCPUs (AMD EPYC)."]}